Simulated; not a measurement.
{"formula": "SrPbSe2", "space_group": "P4/mmm", "property": "effective masses", "method": {"name": "r²SCAN+rVV10 without spin–orbit coupling or phonons, as the bare bands' conductivity masses, averaged over each edge's carriers at 300 K", "program": "The DFT code and BoltzTraP2 26.3.1", "known_error": "In our tests on two lead chalcogenides, of whose gaps spin–orbit coupling takes much, masses without it were about four times the measured ones or more."}, "notes": ["A carrier's mass is the harmonic mean over directions.", "The distance to the next band is the least at one k-point, among the states within 0.1 eV of the edge.", "The remaining notes are on the crystal's structure and ground state.", "The ground state's two gaps alone don't show whether spin–orbit coupling has inverted the bands.", "Without spin–orbit coupling, the gap in r²SCAN+rVV10 of a compound of Pb, Bi or Po can be far wider than the real one, as it is in PbTe and Bi₂Te₃.", "With spin–orbit coupling a gap in r²SCAN+rVV10 is usually too narrow, unless the bands are inverted, so it needn't be nearer the real one than the gap without."], "caution": "Some of these results are doubtful; see the notes after them.", "values": {"electron_mass_mₑ": 0.18, "electron_masses_by_direction_mₑ": {"in the ab plane": 0.13, "along c": 0.71}, "electron_density_of_states_mass_mₑ": 0.35, "effective_density_of_conduction_states_at_300_K_per_cm3": 5.1e+18, "conduction_bottom_at": "R", "distance_to_the_next_conduction_band_eV": 0.31, "hole_mass_mₑ": 0.18, "hole_masses_by_direction_mₑ": {"in the ab plane": 0.17, "along c": 0.22}, "hole_density_of_states_mass_mₑ": 0.28, "effective_density_of_valence_states_at_300_K_per_cm3": 3.6e+18, "valence_top_at": "R", "distance_to_the_next_valence_band_eV": 1.1}, "structure": {"cell": {"a": 4.379, "c": 6.189}, "sites": [["Sr", "1a", 0, 0, 0], ["Pb", "1d", 0.5, 0.5, 0.5], ["Se", "1b", 0, 0, 0.5], ["Se", "1c", 0.5, 0.5, 0]], "relaxed_in": "r²SCAN+rVV10", "starting_structure": "a calculated one from the Alexandria database"}, "ground_state": {"method": "r²SCAN+rVV10", "program": "dft", "energy_above_hull_meV_per_atom": 0, "magnetic_order": "none"}, "notes_on_the_results": {"notes": ["Spin–orbit coupling, which is left out, takes much of HSE06's gap, so the real masses may be far from these, and even several times lighter."]}, "run_times": {"this_property": ["r²SCAN+rVV10 single point with band energies, 6 runs (4 atoms, 72 k-points): from 7 s (bands at 60 k-points) to 11 s (bands at 320 k-points) on 4 vCPUs (AMD EPYC), summing to 59 s.", "BoltzTraP2, band interpolation and Boltzmann transport (4 atoms, 3 bands, 701 irreducible k-points): 25 s on 4 vCPUs (Intel Xeon).", "Together these used 5.6 vCPU-minutes."]}}